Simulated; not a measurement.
{"material": "amorphous SiO₂/largely crystalline HfO₂ with an oxide layer of 75% Be and 25% Ce", "family": "dipole layers between amorphous silica and largely crystalline hafnia", "design": {"dopant": "Be", "codopant": "Ce", "share": 25}, "added_cations_1e14_per_cm2": {"Be": 5.44, "Ce": 1.81}, "method": "Learned potentials made this structure. NEP89 quenched the two films, and PET-MAD relaxed them, and then, with every mass set to 25 u, melted the middle of the stack at 5000 K, held it at 3200 K for 4.5 ps, cooled it to 1400 K in 9 ps and then to 100 K, and relaxed it. r²SCAN at 500 eV (PAW, Γ point, dipole correction) then relaxed it for up to 12 steps, towards 0.12 eV/Å. Atoms tagged 0 stayed where the potentials put them, and those tagged 2 moved as one body. The undoped stacks' and crystalline oxides' values were calculated beforehand in the DFT code, with the same PAW files. A threshold shift is the vacuum step of a blank, which is the same stack with a layer of HfO₂, less this stack's.", "check_against_measurements": "This method missed its check: for six elements, differences between mean shifts were 0.32 V off, where 0.25 was allowed and predicting no change gives 0.44. That supports a large change's direction, and not its size. The other quantities are unchecked. No measured shift was compared for Be. No measured shift was compared for Ce.", "limits": "There is no silicon channel, gate metal or fixed charge, and the layer was put at the interface by hand. The potentials have no explicit long-range electrostatics. PET-MAD's energies favour large dipoles more than r²SCAN's do, so it probably exaggerates differences between layers. The slab's free faces can set its gap. The melt's height is fixed by an assumed volume for each oxide, which the added thickness mostly repeats.", "note": "This is one small glass. Its step scatters from glass to glass by 0.6 to 1.2 V, depending on the layer, so only the mean of many is a prediction. A state's shares are as the DFT code divides it among the atoms, and another division would give other shares.", "zero_of_the_shifts": "The blank only adds HfO₂ to HfO₂, which should shift nothing, yet its vacuum step lies 0.26 ± 0.05 V from that of the stack with no layer, for an unknown cause. So the zero of these shifts is unsure by about that much, and those from the blank were mostly more negative than the measured ones. This layer's mean shift is negative from the blank and positive from the stack with no layer, so the calculation doesn't show which way it moves a threshold.", "threshold_shift_of_all_cells_V": {"mean": -0.1, "standard_error": 0.067, "cells": 124, "mean_from_the_stack_with_no_layer": 0.153}, "r2SCAN": {"vacuum_step_hafnia_less_silica_eV": -1.157, "slab_gap_eV": 0.665, "highest_filled_state_shares": {"Si": 0.0, "O": 0.89, "Hf": 0.03, "Be": 0.0, "Ce": 0.07}, "lowest_empty_state_shares": {"Si": 0.0, "O": 0.03, "Hf": 0.0, "Be": 0.0, "Ce": 0.97}, "threshold_shift_V": -1.245, "largest_force_left_eV_per_angstrom": 0.064, "dopants": {"Be": {"effective_coordination_number": 3.23, "oxygen_bond_angstrom": 1.574, "share_of_its_oxygens_on_Si": 0.47, "share_of_its_oxygens_on_Hf": 0.74}, "Ce": {"effective_coordination_number": 3.8, "oxygen_bond_angstrom": 2.144, "share_of_its_oxygens_on_Si": 0.62, "share_of_its_oxygens_on_Hf": 0.5}}, "Si_O_Si_bridges": 39, "oxygens_on_one_Si": 19, "O_O_bonds": 0}, "structure_from_the_learned_potentials": {"cell_angstrom": [10.5, 10.5, 28.0], "elements": "Si O O O O O Si Si Si O O Si O O O O Si O Si O O Si Si O O O Si O O Si O O Si Si O Si O Si O O Si Si Si O O O O O Si O O O O O O O O O Si O O O Si O Si O Si O O O Si O Hf Hf Hf O O O O O O O O O O O O Hf Hf Hf O O Hf Hf Hf O Hf Hf O Hf Hf O O O O O Hf O O O Hf Hf O Hf O O O Hf O Hf O O O O O O O O Hf O O O O O O Hf Hf Hf O Hf O O O O O O O O Be Be Be O O O Be Ce O O Ce O Be Be", "tags": "111000101110100101011000000101000111100011001001010100101011011010010101222211222112211111121122212121211122111121112212211112222212212122211122111111111111111111", "positions_angstrom": [[7.99, 4.884, 11.137], [8.955, 5.269, 9.892], [4.722, 9.968, 10.159], [1.648, 9.165, 5.64], [3.771, 7.743, 5.262], [7.476, 1.032, 5.903], [3.492, 2.414, 12.465], [8.667, 5.42, 8.316], [8.352, 8.336, 15.432], [9.738, 1.744, 14.339], [6.728, 4.02, 10.532], [5.131, 8.196, 6.049], [9.724, 8.843, 11.258], [7.151, 5.95, 8.196], [3.136, 3.356, 7.205], [7.07, 8.912, 12.353], [9.757, 3.975, 6.293], [8.795, 4.132, 12.294], [4.71, 3.02, 7.177], [3.172, 0.879, 12.52], [1.93, 4.321, 9.463], [0.182, 9.459, 6.256], [2.316, 7.725, 5.958], [6.136, 0.165, 7.925], [9.752, 8.157, 5.918], [8.655, 4.036, 7.482], [6.038, 0.501, 6.365], [1.91, 9.527, 10.528], [9.465, 2.635, 5.488], [2.409, 4.74, 11.009], [4.958, 1.707, 6.239], [1.26, 6.576, 5.539], [10.224, 6.617, 6.103], [3.467, 9.051, 10.716], [3.52, 8.736, 12.284], [5.767, 2.771, 10.2], [5.827, 1.585, 15.385], [5.891, 5.716, 7.207], [1.317, 1.88, 8.506], [0.708, 3.971, 7.01], [6.174, 10.459, 9.526], [4.282, 2.28, 15.524], [0.189, 0.71, 8.665], [9.818, 6.382, 7.675], [9.891, 8.651, 15.476], [0.458, 9.828, 7.831], [9.933, 0.17, 5.54], [7.493, 9.597, 9.962], [9.016, 1.282, 6.256], [2.292, 3.363, 11.931], [6.062, 6.858, 6.033], [10.401, 0.546, 10.222], [9.345, 1.273, 7.877], [4.539, 5.926, 8.098], [3.959, 5.19, 11.094], [2.402, 7.455, 7.568], [0.024, 5.901, 13.906], [9.585, 5.311, 5.365], [0.493, 9.903, 11.222], [4.776, 2.682, 11.483], [4.741, 8.423, 7.619], [5.445, 7.204, 13.364], [1.482, 6.375, 13.461], [5.104, 2.772, 8.721], [8.249, 9.547, 11.418], [5.697, 9.625, 5.542], [1.774, 3.389, 8.076], [1.633, 5.926, 11.86], [5.662, 4.224, 6.607], [7.99, 7.346, 14.163], [3.788, 7.325, 8.375], [3.593, 7.66, 9.909], [4.408, 4.376, 22.298], [7.908, 9.628, 22.317], [6.158, 1.712, 21.202], [7.908, 0.596, 20.924], [1.716, 9.717, 15.681], [6.514, 4.744, 14.175], [6.16, 8.334, 22.686], [4.409, 3.123, 20.714], [7.912, 8.378, 20.731], [4.335, 1.495, 17.235], [0.655, 10.483, 12.743], [6.156, 5.523, 22.731], [6.155, 0.277, 22.738], [4.25, 3.814, 16.304], [5.843, 9.404, 17.912], [0.881, 3.302, 18.53], [6.561, 0.655, 17.302], [4.419, 7.928, 18.465], [6.206, 7.152, 19.141], [4.408, 0.596, 20.916], [8.604, 5.367, 13.893], [9.788, 2.841, 15.899], [4.408, 9.63, 22.313], [0.908, 0.597, 20.917], [0.908, 4.377, 22.304], [7.897, 3.353, 18.61], [4.411, 8.376, 20.73], [2.55, 10.02, 13.891], [7.907, 4.376, 22.302], [8.767, 4.441, 15.557], [2.658, 0.28, 22.734], [6.035, 4.28, 18.103], [4.612, 9.653, 14.228], [7.344, 6.152, 11.955], [2.66, 6.966, 21.211], [9.655, 3.084, 22.677], [8.096, 2.178, 16.98], [0.506, 10.063, 18.203], [4.275, 3.055, 18.557], [2.42, 5.487, 16.445], [9.661, 8.336, 22.687], [7.796, 8.311, 18.548], [1.391, 7.208, 16.693], [2.702, 4.355, 18.354], [7.909, 5.851, 20.918], [9.658, 1.714, 21.206], [0.664, 1.832, 17.121], [9.66, 6.967, 21.212], [2.66, 5.525, 22.732], [7.459, 9.782, 15.312], [9.664, 7.501, 19.019], [0.935, 4.185, 16.482], [2.652, 7.078, 19.153], [2.66, 3.084, 22.669], [0.904, 3.124, 20.72], [9.659, 0.279, 22.738], [2.658, 1.713, 21.2], [7.908, 3.124, 20.717], [3.003, 9.344, 18.079], [9.658, 5.524, 22.732], [0.91, 5.849, 20.918], [8.296, 10.244, 18.088], [0.909, 8.375, 20.73], [1.031, 8.178, 18.517], [0.908, 9.631, 22.313], [6.159, 6.967, 21.21], [6.157, 3.082, 22.671], [2.25, 0.481, 17.199], [7.815, 7.574, 16.746], [9.624, 1.809, 19.15], [4.41, 5.849, 20.913], [2.658, 8.337, 22.684], [6.542, 1.359, 10.27], [8.512, 0.394, 12.354], [2.68, 5.651, 14.383], [9.601, 4.279, 18.454], [9.817, 0.789, 13.198], [6.959, 7.437, 12.91], [9.71, 0.439, 18.362], [4.161, 2.935, 13.892], [2.559, 1.86, 19.043], [1.617, 7.975, 13.911], [0.891, 8.324, 15.443], [5.04, 5.124, 12.987], [4.366, 6.343, 17.067], [6.253, 1.824, 18.995], [6.484, 0.282, 13.722], [2.964, 1.281, 15.292], [4.605, 8.41, 13.308], [5.22, 5.04, 17.005]]}, "structure_after_r2SCAN": {"cell_angstrom": [10.5, 10.5, 28.0], "elements": "Si O O O O O Si Si Si O O Si O O O O Si O Si O O Si Si O O O Si O O Si O O Si Si O Si O Si O O Si Si Si O O O O O Si O O O O O O O O O Si O O O Si O Si O Si O O O Si O Hf Hf Hf O O O O O O O O O O O O Hf Hf Hf O O Hf Hf Hf O Hf Hf O Hf Hf O O O O O Hf O O O Hf Hf O Hf O O O Hf O Hf O O O O O O O O Hf O O O O O O Hf Hf Hf O Hf O O O O O O O O Be Be Be O O O Be Ce O O Ce O Be Be", "tags": "111000101110100101011000000101000111100011001001010100101011011010010101222211222112211111121122212121211122111121112212211112222212212122211122111111111111111111", "positions_angstrom": [[8.015, 4.698, 11.081], [8.978, 5.211, 9.88], [4.73, 9.877, 10.154], [1.648, 9.165, 5.64], [3.771, 7.743, 5.262], [7.476, 1.032, 5.903], [3.512, 2.16, 12.362], [8.667, 5.42, 8.316], [8.404, 7.989, 15.321], [9.74, 1.417, 14.239], [6.804, 3.846, 10.412], [5.131, 8.196, 6.049], [9.741, 8.643, 11.052], [7.151, 5.95, 8.196], [3.136, 3.356, 7.205], [7.091, 8.632, 12.235], [9.757, 3.975, 6.293], [8.795, 3.88, 12.218], [4.71, 3.02, 7.177], [3.147, 0.631, 12.373], [1.935, 4.281, 9.447], [0.182, 9.459, 6.256], [2.316, 7.725, 5.958], [6.136, 0.165, 7.925], [9.752, 8.157, 5.918], [8.655, 4.036, 7.482], [6.038, 0.501, 6.365], [1.93, 9.392, 10.437], [9.465, 2.635, 5.488], [2.446, 4.567, 10.987], [4.958, 1.707, 6.239], [1.26, 6.576, 5.539], [10.224, 6.617, 6.103], [3.479, 8.952, 10.699], [3.513, 8.535, 12.245], [5.802, 2.638, 10.161], [5.857, 1.225, 15.221], [5.891, 5.716, 7.207], [1.317, 1.88, 8.506], [0.708, 3.971, 7.01], [6.173, 10.345, 9.493], [4.284, 1.863, 15.398], [0.189, 0.71, 8.665], [9.818, 6.382, 7.675], [9.927, 8.359, 15.342], [0.458, 9.828, 7.831], [9.933, 0.17, 5.54], [7.469, 9.424, 9.864], [9.016, 1.282, 6.256], [2.338, 3.151, 11.851], [6.062, 6.858, 6.033], [10.43, 0.463, 10.22], [9.345, 1.273, 7.877], [4.539, 5.926, 8.098], [3.988, 5.026, 11.1], [2.402, 7.455, 7.568], [0.016, 5.569, 13.897], [9.585, 5.311, 5.365], [0.496, 9.717, 11.103], [4.813, 2.514, 11.435], [4.741, 8.423, 7.619], [5.451, 6.971, 13.334], [1.464, 6.053, 13.431], [5.104, 2.772, 8.721], [8.253, 9.286, 11.29], [5.697, 9.625, 5.542], [1.774, 3.389, 8.076], [1.611, 5.689, 11.829], [5.662, 4.224, 6.607], [8.028, 7.058, 14.03], [3.788, 7.325, 8.375], [3.638, 7.558, 9.921], [4.435, 3.767, 22.141], [7.935, 9.02, 22.159], [6.184, 1.103, 21.044], [7.935, -0.012, 20.766], [1.781, 9.295, 15.574], [6.498, 4.474, 14.163], [6.186, 7.725, 22.528], [4.436, 2.514, 20.556], [7.938, 7.769, 20.574], [4.376, 1.0, 17.053], [0.648, 10.182, 12.665], [6.182, 4.914, 22.573], [6.181, -0.331, 22.58], [4.255, 3.351, 16.206], [5.867, 8.864, 17.769], [0.933, 2.771, 18.415], [6.612, 0.099, 17.15], [4.446, 7.409, 18.338], [6.232, 6.59, 18.98], [4.435, -0.013, 20.759], [8.588, 5.042, 13.861], [9.803, 2.455, 15.837], [4.434, 9.021, 22.156], [0.934, -0.012, 20.76], [0.934, 3.769, 22.146], [7.9, 2.79, 18.476], [4.437, 7.767, 20.572], [2.52, 9.76, 13.781], [7.933, 3.767, 22.144], [8.76, 4.029, 15.47], [2.684, -0.329, 22.577], [6.055, 3.745, 17.98], [4.698, 9.448, 14.102], [7.317, 5.898, 11.917], [2.686, 6.357, 21.053], [9.681, 2.475, 22.519], [8.112, 1.647, 16.832], [0.532, 9.558, 18.058], [4.316, 2.526, 18.423], [2.427, 5.063, 16.387], [9.688, 7.728, 22.529], [7.823, 7.752, 18.415], [1.379, 6.783, 16.533], [2.739, 3.81, 18.264], [7.935, 5.243, 20.761], [9.684, 1.106, 21.048], [0.733, 1.37, 16.97], [9.686, 6.358, 21.054], [2.686, 4.916, 22.574], [7.464, 9.422, 15.253], [9.69, 6.936, 18.859], [0.964, 3.76, 16.387], [2.661, 6.503, 18.967], [2.686, 2.476, 22.512], [0.93, 2.515, 20.562], [9.686, -0.33, 22.581], [2.685, 1.104, 21.042], [7.934, 2.515, 20.559], [3.02, 8.835, 17.99], [9.684, 4.916, 22.574], [0.936, 5.24, 20.76], [8.312, 9.691, 17.966], [0.935, 7.766, 20.572], [1.051, 7.67, 18.386], [0.935, 9.022, 22.155], [6.185, 6.358, 21.052], [6.183, 2.473, 22.513], [2.279, -0.007, 17.114], [7.896, 7.119, 16.574], [9.645, 1.229, 19.001], [4.436, 5.24, 20.755], [2.685, 7.728, 22.526], [6.575, 1.222, 10.246], [8.521, 0.106, 12.263], [2.673, 5.289, 14.322], [9.619, 3.675, 18.26], [9.828, 0.486, 13.103], [6.955, 7.146, 12.838], [9.717, -0.114, 18.212], [4.162, 2.595, 13.817], [2.605, 1.3, 18.898], [1.629, 7.644, 13.814], [0.922, 7.951, 15.32], [4.967, 4.884, 13.05], [4.407, 5.843, 16.932], [6.281, 1.256, 18.848], [6.548, -0.022, 13.631], [2.952, 0.894, 15.15], [4.628, 8.175, 13.23], [5.242, 4.526, 16.882]]}, "run_times": ["melt and quench of 2 cells with the learned potential PET-MAD, 64 runs (162 atoms): 1,854 to 4,591 s each on 4 vCPUs (AMD EPYC, Intel Xeon).", "r²SCAN relaxation, 128 runs (162 atoms): 320 to 6,192 s each on 16 vCPUs (AMD EPYC, Intel Xeon).", "HSE06 single point, 4 runs (162 atoms): 455 to 1,738 s each on 16 vCPUs (AMD EPYC, Intel Xeon)."]}